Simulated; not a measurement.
{"formula": "Ag2Cr2TiSe6", "space_group": "P-31m", "property": "vacancy", "of": {"defect": "Ti vacancy", "charge": 0}, "method": {"name": "r²SCAN supercell, relaxed in a fixed cell", "program": "dft", "known_error": "In 25 pure metals the vacancy's energy was 0.3 eV from the measured one on average and up to 1.1 eV off, and five vacancies other than O's in compounds with a gap were 0.2 to 1.1 eV too low; no alloy or metallic compound was checked, and of magnetic compounds only two oxides, whose O vacancies were 0.3 and 0.9 eV too high."}, "notes": ["It is in an antiferromagnetic supercell of 66 atoms that repeats every 11.0 Å.", "In the compound the chemical potential of Ti is at most its element's, and wherever it is lower, the vacancy costs less by as much.", "This functional tends to spread holes that may really be localised, with a distortion and a deep level, and no starting structure was made to localise a single one.", "Only the neutral defect was calculated, though in a crystal with a gap a charged one may cost less.", "The remaining notes are on the crystal's structure and ground state.", "r²SCAN can choose the wrong magnetic order, or give one to a crystal that really has none."], "caution": "Some of these results are doubtful; see the notes after them.", "values": {"formation_energy_with_its_atom_put_in_its_element_eV": 5.02, "the_same_with_no_atom_moved_eV": 5.55, "element_as": "ω-Ti (space group P6/mmm, lower in r²SCAN than its usual form)", "change_of_net_moment_muB": 2.1}, "structure": {"cell": {"a": 6.365, "c": 6.62}, "sites": [["Ag", "2c", "1/3", "2/3", 0], ["Cr", "2d", "1/3", "2/3", 0.5], ["Ti", "1b", 0, 0, 0.5], ["Se", "6k", 0.3323, 0, 0.2826]], "relaxed_in": "r²SCAN", "starting_structure": "a calculated one from the Alexandria database"}, "ground_state": {"method": "r²SCAN", "program": "dft", "energy_above_hull_meV_per_atom": 15, "magnetic_order": "antiferromagnetic"}, "notes_on_the_results": {"notes": ["Relaxing moves the nearest atoms: 6 Se by 0.07 Å inwards. The distances that shorten by 0.4 Å or more, to under 3.6 Å, are 6 Ag–Ag from 3.68 to 3.24 Å.", "The crystal's gap in r²SCAN is 0.50 eV, and the vacancy leaves 4.0 holes in the valence band or near it. Electrons or holes crowd the band of so small a cell, and an estimate of that, 0.43 eV, has been taken off the energy. Even so, the vacancy's energy can lie 0.5 eV from a lone one's.", "A learned potential (PET-OMat) gave DFT its first guess. It finds the crystal itself ready to distort, which may be its own error, so it didn't look for other minima, and one may be lower. Five further starting structures for DFT had a new bond or two between the vacancy's anions, or one anion moved into the empty site. Those gave no clearly lower form. Also relaxed: the same site from a starting structure with an anion in the empty site, 0.78 eV higher (its largest move is Se's 1.93 Å and its shortest new contact is Se–Se at 2.58 Å).", "The remaining notes are on the crystal's structure and ground state.", "The crystal's relaxation moved far from the starting structure.", "The crystal's relaxation began in space group C2/m with 11 atoms in the primitive cell, and ended within 0.03 Å of the higher symmetry of space group P-31m.", "Without a U, the gap in r²SCAN of a compound with moments on an open d shell can be several times too narrow."]}, "run_times": {"this_property": ["The learned potential PET-OMat, relaxations of a supercell with a vacancy (65 atoms, 1 defect position): 45 s on 16 vCPUs (AMD EPYC).", "r²SCAN relaxation in a fixed cell, 7 runs (9 k-points, spin-polarised): from 61 s (65 atoms, 5 steps) to 5.0 min (65 atoms, 8 steps) on 16 vCPUs, summing to 18 min.", "r²SCAN single point, 9 runs (spin-polarised): from 29 s (22 atoms, 27 k-points) to 2.5 min (65 atoms, 36 k-points) on 16 vCPUs, summing to 9.4 min.", "Together these used 7.5 vCPU-hours.", "Its runs, timed or not, include those on the perfect crystal, but not any shared ones behind its element's energy."]}}